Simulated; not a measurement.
{"formula": "Sr3Ca2", "space_group": "P2_1/m", "property": "Bader charges", "method": {"name": "r²SCAN, with Bader's analysis of the density", "program": "our DFT code", "known_error": "In our tests on over 100 crystals, our DFT code's and VASP's mean charges of an element differed by 0.01 e in the median, and by about 0.3 e at most, in perchlorates, where our DFT code's match a calculation with all the electrons."}, "notes": ["Sites are numbered by element in the order of the structure's list, and are given only where an element's atoms differ by 0.05 e or more.", "A Bader charge is not an oxidation state: in a salt it's usually smaller, and in an alloy it also counts how the atoms share the space.", "Our own script averages the atoms' charges, and gives any maximum of the density on a bond between two like atoms of a non-metal or metalloid to those atoms."], "caution": "Some of these results are doubtful; see the notes after them.", "structure": {"cell": {"a": 10.285, "b": 4.051, "c": 13.317, "beta": 111.43}, "sites": [["Sr", "2e", 0.027, 0.25, 0.2638], ["Sr", "2e", 0.1959, 0.25, 0.0314], ["Sr", "2e", 0.5754, 0.25, 0.6611], ["Ca", "2e", 0.604, 0.25, 0.1411], ["Ca", "2e", 0.8084, 0.25, 0.4534]], "relaxed_in": "r²SCAN", "starting_structure": "a calculated one from the Alexandria database"}, "values": {"mean_charges_e": null}, "ground_state": {"method": "r²SCAN", "program": "our DFT code", "energy_above_hull_meV_per_atom": 53, "magnetic_order": "ferromagnetic", "kind_of_order_is_decided_in_this_method": false}, "notes_on_the_results": {"notes": ["A run for this analysis departs from the ground state's: a moment differs by 0.30 μB. So one of the two isn't converged, or they are in different states. For that reason its figures, which follow, don't count as the crystal's values.", "Bader charges, in e, as each element's mean: Sr +0.44 and Ca −0.67.", "Where an element's atoms differ, their charges by site are: Sr1 +0.16, Sr2 +0.49, Sr3 +0.68, Ca1 −0.75 and Ca2 −0.58.", "The atoms' regions have mean volumes, in Å³, of: Sr 44.0 and Ca 63.1.", "The remaining notes are on the crystal's structure and ground state.", "Another structure of this formula, one from Alexandria in space group R-3m, lies 24 meV per atom below the crystal.", "The magnetic order is undecided, since a rougher run with opposed spins, which are slight within the atomic spheres, ended near or below parallel spins and wasn't followed up. DFT often gives a metal weak moments that the real one lacks, so this one's may not be real."]}, "run_times": {"this_property": ["Our DFT code, r²SCAN single point with Bader charges, 2 runs (10 atoms, 168 k-points, spin-polarised): 3.3 to 3.6 min each on 16 vCPUs."]}}